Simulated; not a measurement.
{"series": "Guests making the same hops into vacancies of amorphous Ta₄N: hop 1, between sites of Ta", "what_changes": "the guest", "about": "These values are gathered from the members' own records, and the series may have further members that aren't given here. A pair of members is compared in the methods that have both. The methods disagree on it if two put it in opposite orders, each by more than any stated margin, and it's otherwise too close to tell if one is within that margin. Signs are counted likewise. A percentage is null where the mean size is within the margin. Agreement between methods doesn't show that they're right.", "quantities": [{"quantity": "the energy of putting the guest on that site, against both elements, in eV", "methods_and_checks": ["Plane-wave PAW DFT, on paths that a learned potential proposed, in cells of 100 to 120 atoms that learned potentials quenched. The other methods are single points on them, and PBEsol's and RPBE's are scaled to their own volumes. This sort of host hasn't been checked. In metallic glasses, changes between guests in the main method's mean activation over the host's own atom missed those in measured activation energies of diffusion by 105% of their size. Sites differ, and one guest's barriers in one host scatter by a median 60% of their mean."], "members": [{"member": "Li", "r²SCAN": 1.51, "PBEsol": 1.47, "RPBE": 1.3}, {"member": "Be", "r²SCAN": 1.75, "PBEsol": 1.71, "RPBE": 1.56}, {"member": "B", "note": "With no vacancy beside it, the guest slid 1.2 Å off the site.", "r²SCAN": 1.36, "PBEsol": 1.42, "RPBE": 1.23}, {"member": "Na", "r²SCAN": 2.78, "PBEsol": 2.83, "RPBE": 2.69}, {"member": "Al", "r²SCAN": 0.65, "PBEsol": 0.65, "RPBE": 0.55}, {"member": "Si", "r²SCAN": 0.46, "PBEsol": 0.37, "RPBE": 0.36}, {"member": "P", "r²SCAN": -0.39, "PBEsol": -0.41, "RPBE": -0.34}, {"member": "K", "r²SCAN": 4.75, "PBEsol": 4.55, "RPBE": 4.75}, {"member": "Ti", "r²SCAN": -0.36, "RPBE": -0.34}, {"member": "V", "r²SCAN": 0.35, "PBEsol": 0.35, "RPBE": 0.31}, {"member": "Cr"}, {"member": "Mn"}, {"member": "Fe"}, {"member": "Co"}, {"member": "Ni"}, {"member": "Cu", "r²SCAN": 1.7, "PBEsol": 1.68, "RPBE": 1.47}, {"member": "Zn", "r²SCAN": 1.36, "PBEsol": 1.38, "RPBE": 1.23}, {"member": "Ga", "r²SCAN": 0.85, "PBEsol": 0.85, "RPBE": 0.79}, {"member": "Ge", "r²SCAN": 0.74, "PBEsol": 0.64, "RPBE": 0.67}, {"member": "Y", "r²SCAN": 0.77, "PBEsol": 0.59, "RPBE": 0.65}, {"member": "Zr", "r²SCAN": -0.21, "PBEsol": -0.27, "RPBE": -0.24}, {"member": "Nb", "r²SCAN": 0.0, "PBEsol": 0.0, "RPBE": 0.0}, {"member": "Mo", "r²SCAN": 0.61, "PBEsol": 0.58, "RPBE": 0.56}, {"member": "Ru", "r²SCAN": 0.55, "PBEsol": 0.63, "RPBE": 0.49}, {"member": "Rh", "r²SCAN": 0.37, "PBEsol": 0.42, "RPBE": 0.28}, {"member": "Pd", "r²SCAN": 0.77, "PBEsol": 0.7, "RPBE": 0.62}, {"member": "Ag", "r²SCAN": 2.02, "PBEsol": 1.89, "RPBE": 1.84}, {"member": "In", "r²SCAN": 1.43, "PBEsol": 1.44, "RPBE": 1.53}, {"member": "Sn", "r²SCAN": 1.21, "PBEsol": 1.16, "RPBE": 1.23}, {"member": "Sb", "r²SCAN": 1.18, "PBEsol": 1.04, "RPBE": 1.17}, {"member": "La", "r²SCAN": 1.72, "PBEsol": 1.44, "RPBE": 1.56}, {"member": "Hf", "r²SCAN": -0.27, "PBEsol": -0.3, "RPBE": -0.25}, {"member": "W", "r²SCAN": 0.84, "PBEsol": 0.77, "RPBE": 0.77}, {"member": "Re", "r²SCAN": 0.72, "PBEsol": 0.77, "RPBE": 0.69}, {"member": "Ir", "r²SCAN": 0.25, "PBEsol": 0.36, "RPBE": 0.22}, {"member": "Pt", "r²SCAN": 0.14, "PBEsol": 0.22, "RPBE": 0.09}, {"member": "Au", "r²SCAN": 1.23, "PBEsol": 1.17, "RPBE": 1.11}, {"member": "Bi", "r²SCAN": 2.21, "PBEsol": 2.0, "RPBE": 2.17}]}, {"quantity": "the guest's binding to the vacancy, positive where they attract, in eV", "methods_and_checks": ["Plane-wave PAW DFT, on paths that a learned potential proposed, in cells of 100 to 120 atoms that learned potentials quenched. The other methods are single points on them, and PBEsol's and RPBE's are scaled to their own volumes. This sort of host hasn't been checked. In metallic glasses, changes between guests in the main method's mean activation over the host's own atom missed those in measured activation energies of diffusion by 105% of their size. Sites differ, and one guest's barriers in one host scatter by a median 60% of their mean."], "members": [{"member": "Li", "r²SCAN": -0.35, "PBEsol": -0.36, "RPBE": -0.32}, {"member": "Be", "r²SCAN": -0.72, "PBEsol": -0.72, "RPBE": -0.65}, {"member": "B", "note": "Its record lists a doubt.", "r²SCAN": -0.88, "PBEsol": -0.86, "RPBE": -0.77}, {"member": "Na", "r²SCAN": -0.13, "PBEsol": -0.14, "RPBE": -0.1}, {"member": "Al", "r²SCAN": -0.52, "PBEsol": -0.53, "RPBE": -0.5}, {"member": "Si", "r²SCAN": -0.75, "PBEsol": -0.78, "RPBE": -0.68}, {"member": "P", "note": "Its record lists a doubt.", "r²SCAN": -0.66, "PBEsol": -0.68, "RPBE": -0.59}, {"member": "K", "note": "The pair falls from its start with hardly any barrier, so that is no resting place."}, {"member": "Ti", "r²SCAN": -0.08, "PBEsol": -0.09, "RPBE": -0.07}, {"member": "V", "r²SCAN": -0.34, "PBEsol": -0.32, "RPBE": -0.31}, {"member": "Cr"}, {"member": "Mn"}, {"member": "Fe"}, {"member": "Co"}, {"member": "Ni"}, {"member": "Cu", "PBEsol": -0.75, "RPBE": -0.65}, {"member": "Zn", "r²SCAN": -0.67, "PBEsol": -0.68, "RPBE": -0.58}, {"member": "Ga", "r²SCAN": -0.69, "PBEsol": -0.72, "RPBE": -0.61}, {"member": "Ge", "r²SCAN": -0.68, "PBEsol": -0.71, "RPBE": -0.61}, {"member": "Y", "r²SCAN": 0.33, "PBEsol": 0.27, "RPBE": 0.3}, {"member": "Zr", "r²SCAN": 0.28, "PBEsol": 0.23, "RPBE": 0.24}, {"member": "Nb", "r²SCAN": -0.01, "PBEsol": -0.02, "RPBE": -0.02}, {"member": "Mo", "r²SCAN": -0.3, "PBEsol": -0.27, "RPBE": -0.28}, {"member": "Ru", "r²SCAN": -0.66, "PBEsol": -0.64, "RPBE": -0.57}, {"member": "Rh", "r²SCAN": -0.65, "PBEsol": -0.64, "RPBE": -0.56}, {"member": "Pd", "r²SCAN": -0.65, "PBEsol": -0.64, "RPBE": -0.56}, {"member": "Ag", "r²SCAN": -0.54, "PBEsol": -0.55, "RPBE": -0.47}, {"member": "In", "r²SCAN": -0.5, "PBEsol": -0.55, "RPBE": -0.43}, {"member": "Sn", "r²SCAN": -0.31, "PBEsol": -0.37, "RPBE": -0.24}, {"member": "Sb", "r²SCAN": -0.58, "PBEsol": -0.62, "RPBE": -0.5}, {"member": "La", "r²SCAN": -0.07, "PBEsol": -0.1, "RPBE": 0.0}, {"member": "Hf", "r²SCAN": 0.23, "PBEsol": 0.2, "RPBE": 0.22}, {"member": "W", "r²SCAN": -0.27, "PBEsol": -0.24, "RPBE": -0.25}, {"member": "Re", "r²SCAN": -0.48, "PBEsol": -0.51, "RPBE": -0.41}, {"member": "Ir", "r²SCAN": -0.63, "PBEsol": -0.62, "RPBE": -0.54}, {"member": "Pt", "r²SCAN": -0.67, "PBEsol": -0.66, "RPBE": -0.58}, {"member": "Au", "r²SCAN": -0.61, "PBEsol": -0.63, "RPBE": -0.53}, {"member": "Bi", "r²SCAN": -0.13, "PBEsol": -0.2, "RPBE": -0.1}]}, {"quantity": "the hop's barrier, in eV", "methods_and_checks": ["Plane-wave PAW DFT, on paths that a learned potential proposed, in cells of 100 to 120 atoms that learned potentials quenched. The other methods are single points on them, and PBEsol's and RPBE's are scaled to their own volumes. This sort of host hasn't been checked. In metallic glasses, changes between guests in the main method's mean activation over the host's own atom missed those in measured activation energies of diffusion by 105% of their size. Sites differ, and one guest's barriers in one host scatter by a median 60% of their mean."], "members": [{"member": "Li", "r²SCAN": 0.06, "PBEsol": 0.08, "RPBE": 0.09}, {"member": "Be", "r²SCAN": 0.37, "PBEsol": 0.26, "RPBE": 0.41}, {"member": "B", "note": "Its record lists a doubt.", "r²SCAN": 1.53, "PBEsol": 1.47, "RPBE": 1.46}, {"member": "Na", "r²SCAN": 0.17, "PBEsol": 0.2, "RPBE": 0.21}, {"member": "Al", "r²SCAN": 0.43, "PBEsol": 0.36, "RPBE": 0.48}, {"member": "Si", "r²SCAN": 1.89, "PBEsol": 1.47, "RPBE": 1.8}, {"member": "P", "note": "Its record lists a doubt.", "r²SCAN": 3.51, "PBEsol": 3.34, "RPBE": 3.22}, {"member": "K", "note": "The guest hardly rests at its start, as its path rises by under 0.05 eV, on the band or in the single points."}, {"member": "Ti", "r²SCAN": 0.73, "PBEsol": 0.7, "RPBE": 0.73}, {"member": "V", "r²SCAN": 1.12, "PBEsol": 1.12, "RPBE": 1.14}, {"member": "Cr"}, {"member": "Mn"}, {"member": "Fe"}, {"member": "Co"}, {"member": "Ni"}, {"member": "Cu", "r²SCAN": 0.93, "PBEsol": 0.88, "RPBE": 1.0}, {"member": "Zn", "PBEsol": 0.71, "RPBE": 0.83}, {"member": "Ga", "r²SCAN": 1.19, "PBEsol": 1.0, "RPBE": 1.18}, {"member": "Ge", "r²SCAN": 2.26, "PBEsol": 1.93, "RPBE": 2.11}, {"member": "Y", "r²SCAN": 0.18, "PBEsol": 0.22, "RPBE": 0.25}, {"member": "Zr", "r²SCAN": 0.74, "PBEsol": 0.73, "RPBE": 0.77}, {"member": "Nb", "r²SCAN": 1.46, "PBEsol": 1.36, "RPBE": 1.41}, {"member": "Mo", "r²SCAN": 1.91, "PBEsol": 1.77, "RPBE": 1.79}, {"member": "Ru", "r²SCAN": 2.74, "PBEsol": 2.58, "RPBE": 2.6}, {"member": "Rh", "r²SCAN": 2.44, "PBEsol": 2.36, "RPBE": 2.3}, {"member": "Pd", "r²SCAN": 1.94, "RPBE": 1.87}, {"member": "Ag", "RPBE": 1.39}, {"member": "In", "r²SCAN": 1.3, "PBEsol": 1.26, "RPBE": 1.3}, {"member": "Sn", "r²SCAN": 2.01, "PBEsol": 1.88, "RPBE": 1.93}, {"member": "Sb", "PBEsol": 2.6, "RPBE": 2.64}, {"member": "La", "r²SCAN": 0.05, "PBEsol": 0.11}, {"member": "Hf", "r²SCAN": 0.84, "PBEsol": 0.82, "RPBE": 0.86}, {"member": "Ta", "r²SCAN": 1.56, "PBEsol": 1.47, "RPBE": 1.51}, {"member": "W", "r²SCAN": 2.2, "PBEsol": 2.04, "RPBE": 2.1}, {"member": "Re", "r²SCAN": 2.88, "PBEsol": 2.58, "RPBE": 2.78}, {"member": "Ir", "r²SCAN": 3.1, "PBEsol": 3.01, "RPBE": 2.89}, {"member": "Pt", "r²SCAN": 2.59, "PBEsol": 2.52, "RPBE": 2.45}, {"member": "Au", "r²SCAN": 2.04, "PBEsol": 2.0, "RPBE": 1.97}, {"member": "Bi", "r²SCAN": 2.15, "PBEsol": 1.93, "RPBE": 2.03}]}, {"quantity": "the energy of forming the vacancy beside the guest and making the hop, over that for the host's own atom, in eV", "methods_and_checks": ["Plane-wave PAW DFT, on paths that a learned potential proposed, in cells of 100 to 120 atoms that learned potentials quenched. The other methods are single points on them, and PBEsol's and RPBE's are scaled to their own volumes. This sort of host hasn't been checked. In metallic glasses, changes between guests in the main method's mean activation over the host's own atom missed those in measured activation energies of diffusion by 105% of their size. Sites differ, and one guest's barriers in one host scatter by a median 60% of their mean."], "members": [{"member": "Li", "r²SCAN": -1.15, "PBEsol": -1.03, "RPBE": -1.09}, {"member": "Be", "r²SCAN": -0.47, "PBEsol": -0.49, "RPBE": -0.45}, {"member": "B", "note": "Its record lists a doubt.", "r²SCAN": 0.86, "PBEsol": 0.87, "RPBE": 0.73}, {"member": "Na", "r²SCAN": -1.26, "PBEsol": -1.13, "RPBE": -1.19}, {"member": "Al", "r²SCAN": -0.6, "PBEsol": -0.58, "RPBE": -0.52}, {"member": "Si", "r²SCAN": 1.09, "PBEsol": 0.78, "RPBE": 0.98}, {"member": "P", "note": "Its record lists a doubt.", "r²SCAN": 2.62, "PBEsol": 2.55, "RPBE": 2.29}, {"member": "K", "note": "The guest hardly rests at its start, as its path rises by under 0.05 eV, on the band or in the single points."}, {"member": "Ti", "r²SCAN": -0.74, "PBEsol": -0.68, "RPBE": -0.71}, {"member": "V", "r²SCAN": -0.1, "PBEsol": -0.02, "RPBE": -0.06}, {"member": "Cr"}, {"member": "Mn"}, {"member": "Fe"}, {"member": "Co"}, {"member": "Ni"}, {"member": "Cu", "r²SCAN": 0.13, "PBEsol": 0.17, "RPBE": 0.14}, {"member": "Zn", "PBEsol": -0.08, "RPBE": -0.1}, {"member": "Ga", "r²SCAN": 0.33, "PBEsol": 0.25, "RPBE": 0.28}, {"member": "Ge", "r²SCAN": 1.39, "PBEsol": 1.17, "RPBE": 1.21}, {"member": "Y", "r²SCAN": -1.71, "PBEsol": -1.51, "RPBE": -1.56}, {"member": "Zr", "r²SCAN": -1.09, "PBEsol": -0.97, "RPBE": -0.98}, {"member": "Nb", "r²SCAN": -0.09, "PBEsol": -0.09, "RPBE": -0.08}, {"member": "Mo", "r²SCAN": 0.66, "PBEsol": 0.57, "RPBE": 0.56}, {"member": "Ru", "r²SCAN": 1.85, "PBEsol": 1.75, "RPBE": 1.66}, {"member": "Rh", "r²SCAN": 1.53, "PBEsol": 1.53, "RPBE": 1.35}, {"member": "Pd", "r²SCAN": 1.03, "PBEsol": 1.07, "RPBE": 0.92}, {"member": "Ag", "PBEsol": 0.49, "RPBE": 0.35}, {"member": "In", "r²SCAN": 0.24, "PBEsol": 0.34, "RPBE": 0.22}, {"member": "Sn", "PBEsol": 0.79, "RPBE": 0.66}, {"member": "Sb", "PBEsol": 1.75, "RPBE": 1.63}, {"member": "La", "r²SCAN": -1.44, "PBEsol": -1.26, "RPBE": -1.39}, {"member": "Hf", "r²SCAN": -0.95, "PBEsol": -0.85, "RPBE": -0.86}, {"member": "W", "r²SCAN": 0.92, "PBEsol": 0.81, "RPBE": 0.84}, {"member": "Re", "r²SCAN": 1.81, "PBEsol": 1.62, "RPBE": 1.69}, {"member": "Ir", "r²SCAN": 2.17, "PBEsol": 2.16, "RPBE": 1.92}, {"member": "Pt", "r²SCAN": 1.7, "PBEsol": 1.72, "RPBE": 1.52}, {"member": "Au", "r²SCAN": 1.1, "PBEsol": 1.17, "RPBE": 0.99}, {"member": "Bi", "r²SCAN": 0.72, "PBEsol": 0.66, "RPBE": 0.62}]}]}